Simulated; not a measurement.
{"formula": "Sr2Mg4Zn3Al", "space_group": "P-4m2", "property": "optical response and colour of a metal", "method": {"name": "r²SCAN", "program": "dft", "known_error": "In our tests on 21 metals, its reflectance near 633 nm missed the measured one by 4 percentage points in the median, but by 19 to 28 in copper, TiN and AuAl₂, and in an earlier test by 38 in VN."}, "notes": ["The spectrum is that of independent particles, without local fields or spin–orbit coupling. The free electrons' damping isn't calculated, but taken as 0.1 eV. The transitions between bands are smeared by 0.1 eV, and their lifetimes, which would smooth peaks and dips, are left out.", "A reflectance is a flat surface's at normal incidence, and the colour is that of its mirror reflection in daylight. They and ε are means over polarisations. The film is free-standing and has that mean ε, and the sunlight is AM1.5G. The sphere is far smaller than the wavelength, and a value for a range is a mean over photon energy. The dip is the lowest clear local minimum from 390 to 750 nm, and its place is only rough.", "The lowest plasmon is taken as the first energy at which ε₁ rises through zero with an ε₂ under 2, or under 5 if that zero is sharp. The strongest peak of energy loss can lie far higher. Over 8 eV ε₁ often grazes zero, so the plasmon can be many eV wide, and another zero could have counted. Its energy hasn't been tested against measurement."], "structure": {"cell": {"a": 4.553, "c": 11.843}, "sites": [["Sr", "2g", 0, 0.5, 0.2545], ["Mg", "1a", 0, 0, 0], ["Mg", "1b", 0.5, 0.5, 0], ["Mg", "2g", 0, 0.5, 0.6321], ["Zn", "1c", 0.5, 0.5, 0.5], ["Zn", "2g", 0, 0.5, 0.8609], ["Al", "1d", 0, 0, 0.5]], "relaxed_in": "r²SCAN", "starting_structure": "a calculated one from the Alexandria database"}, "values": {"unscreened_plasma_energy_of_free_electrons_eV": 5.51, "least_unscreened_plasma_energy_over_polarisations_eV": 4.55, "polarisation_of_plasmon_and_onset": "across c", "lowest_plasmon_eV": 10.75, "interband_onset_eV": null, "reflectance_percent": {"450 nm": 57, "550 nm": 60, "633 nm": 70, "650 nm": 73}, "permittivity_at_633_nm": {"ε1": -9.4, "ε2": 7.6}, "dip_in_reflectance": {"wavelength_nm": 480, "reflectance_percent": 54}, "interband_ε2": {"0.5 eV": 59, "0.75 eV": 40, "1 eV": 28, "1.25 eV": 22, "1.5 eV": 12, "2 eV": 7.4, "3 eV": 9.7, "5 eV": 2.6}, "plasmonic_quality_−ε1/ε2_at_633_nm": 1.2, "colour_CIELAB": {"L*": 82, "a*": 5, "b*": 3, "C*": 6}, "sunlight_absorbed_by_an_opaque_piece_percent": 26, "daylight_through_a_10_nm_film_percent": 40, "width_of_hyperbolic_range_eV": 0.0, "absorption_of_a_small_sphere_in_water_um2_per_um3": {"400 to 700 nm": 24, "700 to 1350 nm": 3.3}, "mean_interband_ε2_from_800_to_2500_nm": 30}, "ground_state": {"method": "r²SCAN", "program": "dft", "energy_above_hull_meV_per_atom": 93, "magnetic_order": "none"}, "notes_on_the_results": {"notes": ["The free electrons' plasma energy is 5.51 eV (5.9 across c and 4.6 along c). The plasmon is given for light polarised across c, where the crystal conducts best. With the transitions between bands, the lowest plasmon lies at 10.75 eV, where that polarisation's ε₁ rises through zero and ε₂, with the free electrons' part, is 0.29.", "Up to 8 eV, the mean ε₂ of the transitions between bands has a local peak of 10 at 2.7 eV. For light polarised across c, the ε₂ of the transitions between bands is already over 1 at 0.3 eV, the lowest energy that is looked at, so no onset is given. A clear window, in which it stays under 1 just above the plasmon, is looked for only where the plasmon lies under 5 eV.", "At 633 nm, depending on the polarisation, it reflects 71% across c and 67% along c, a contrast of 5 points by the unrounded values.", "The absorption of a small sphere of it in water has no strong, clear peak between 0.5 and 5 eV, but rises to 199 μm² per μm³ by 5 eV. The sphere's plasmon needs ε₁ near −3.5 and a small ε₂."]}, "run_times": {"this_property": ["r²SCAN single point with independent-particle optics (10 atoms, 256 k-points, 128-point k-mesh for the optics, 132 bands, k·p interpolation between the k-points): 58 s on 4 vCPUs (AMD EPYC)."]}}